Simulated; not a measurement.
{"material": "amorphous Zn₄₂Ga₃₀Sn₁₄W₁₄ oxide", "nominal_atomic_percent": {"Ga": 11.67, "O": 61.09, "Sn": 5.45, "W": 5.45, "Zn": 16.34}, "how_its_cells_were_made": "The learned potential PET-MAD-S 1.6 cooled 6 melts of about 102 atoms (starting temperature 2800 to 3400 K) at 62 to 74 K/ps, with its pressure corrected to DFT's, to 45% of their starting temperature, and then to 300 K in a few ps. VASP, in r²SCAN+rVV10 without spin, then relaxed each glass's atoms and volume at 0 K. Springs kept the hot anions from pairing. So fast a quench leaves more disorder than a real glass has, and the composition may really crystallise or unmix.", "cell": "Number 1 of 6. One cell's values scatter about the glass's.", "atoms_in_the_cell": {"Ga": 12, "O": 61, "Sn": 6, "W": 5, "Zn": 16}, "structure": {"method": "A learned potential's quench, last relaxed in r²SCAN+rVV10 by our DFT code.", "cubic_cell_side_angstrom": 10.845, "positions_angstrom": {"Ga": [[4.6, 7.4, 8.27], [0.6, 10.75, 0.34], [4.72, 0.3, 3.95], [0.87, 3.8, 6.37], [6.48, 5.8, 3.94], [0.76, 6.3, 4.25], [0.03, 7.97, 9.62], [6.36, 2.13, 7.62], [2.28, 8.28, 2.62], [1.64, 1.68, 3.93], [1.74, 6.7, 7.52], [5.59, 10.27, 9.65]], "O": [[1.97, 9.74, 1.4], [0.28, 6.47, 8.67], [0.45, 8.15, 3.35], [2.32, 0.2, 7.6], [7.91, 6.08, 8.35], [6.9, 1.08, 5.92], [7.11, 3.56, 6.44], [10.42, 0.79, 9.53], [6.77, 7.55, 3.18], [2.19, 6.33, 3.07], [0.38, 3.2, 10.03], [1.44, 5.06, 0.61], [7.46, 9.05, 6.64], [6.13, 5.03, 0.02], [7.57, 4.38, 3.68], [7.0, 6.79, 5.48], [3.93, 10.18, 10.39], [4.65, 2.79, 7.06], [4.06, 0.05, 5.67], [1.76, 2.34, 5.66], [5.06, 5.87, 7.47], [9.15, 8.7, 9.49], [4.81, 1.84, 0.67], [0.99, 9.54, 9.76], [8.69, 10.03, 3.94], [10.08, 5.88, 3.0], [0.49, 7.58, 0.58], [0.06, 4.78, 5.08], [5.97, 8.4, 9.1], [1.74, 1.38, 0.63], [0.22, 0.52, 3.67], [8.32, 1.61, 8.08], [7.44, 1.62, 2.68], [1.75, 9.8, 4.99], [1.44, 8.65, 7.36], [2.95, 7.16, 9.01], [5.14, 2.17, 3.99], [9.83, 0.02, 1.21], [3.72, 8.48, 3.82], [3.05, 0.75, 3.2], [6.02, 2.87, 9.38], [3.63, 7.64, 1.21], [4.16, 4.19, 1.47], [4.19, 8.61, 6.88], [5.66, 0.38, 8.15], [10.14, 2.89, 2.19], [8.61, 3.34, 10.06], [9.06, 2.21, 4.66], [8.8, 8.28, 1.66], [9.32, 7.96, 5.1], [6.19, 9.7, 4.56], [1.95, 6.75, 5.69], [6.95, 10.55, 10.8], [5.1, 10.42, 2.22], [10.22, 10.49, 6.44], [1.98, 3.22, 2.95], [10.4, 3.17, 7.51], [3.59, 4.12, 9.7], [4.77, 5.25, 4.17], [9.16, 5.92, 0.36], [1.96, 4.74, 7.58]], "Sn": [[7.77, 8.0, 8.27], [10.58, 9.58, 4.65], [3.43, 0.38, 1.23], [9.33, 1.12, 2.87], [0.98, 3.23, 1.17], [7.0, 2.63, 4.6]], "W": [[9.71, 2.43, 9.02], [2.7, 9.64, 6.5], [4.99, 3.63, 10.68], [9.94, 6.95, 1.54], [7.57, 8.49, 4.7]], "Zn": [[3.98, 3.6, 3.3], [3.07, 5.79, 1.38], [3.59, 6.68, 4.58], [6.41, 0.89, 1.34], [0.37, 10.54, 8.09], [3.31, 1.67, 6.62], [8.57, 9.72, 0.31], [7.83, 5.09, 10.03], [5.09, 8.41, 2.41], [2.81, 8.56, 10.49], [3.92, 4.36, 7.72], [5.86, 10.32, 6.5], [6.82, 5.33, 6.88], [9.57, 4.06, 3.8], [1.26, 4.87, 9.52], [8.83, 0.94, 6.26]]}}, "density": {"method": "The volume that VASP's r²SCAN+rVV10 gave after the learned potential's quench.", "known_error": "It was 4% from the measured density (root mean square) in 45 oxide glasses and dense films.", "g_per_cm3": 5.85}, "thermal_conductivity": {"method": "Calculated by the harmonic theory of Allen and Feldman, in r²SCAN+rVV10 without spin, by our plane-wave PAW DFT code. That relaxed the cell's atoms again at its volume, to 0.003 eV/Å, and found its force constants by perturbation theory, at 500 eV and Γ. They were interpolated to 4×4×4 wavevectors, with the long-ranged forces of the Born charges. A mode's diffusivity sums its couplings to the others by the heat flux, and we gave that sum's delta function a Gaussian's standard deviation of 1 meV, which is four spacings of the lower half of the modes. The modes have Bose–Einstein statistics, and the structure is frozen at every temperature. Anharmonicity, the long free paths of sound waves, any electrons' heat and a film's interfaces are left out.", "known_error": "It usually reads low, and it failed its check on films. For about 55 bulk oxide glasses at room temperature, it gave a median 0.8 of the measured value, and 0.65 to 1.1 for eight in ten. About a quarter of those were measured as diffusivities, which we multiplied by our own heat capacities. For 19 oxide and nitride films the median was 0.8 too, but that range was 0.5 to 1.6, and it predicted the changes between one laboratory's films no better than assuming none. In–Zn and In–Ga–Zn oxides read 0.45 to 0.75, and no oxide of Hf or Zr could be checked. Other temperatures are nearly unchecked, and the cold values can be much lower still, as Si₃N₄'s was at 100 K.", "at_300_k_w_per_m_k": 0.688, "along_x_y_and_z_at_300_k_w_per_m_k": [0.703, 0.685, 0.677], "by_temperature_w_per_m_k": {"100 K": 0.389, "150 K": 0.51, "200 K": 0.592, "250 K": 0.648, "300 K": 0.688, "400 K": 0.738, "500 K": 0.766, "600 K": 0.782}}, "dielectric_response": {"method": "Perturbation theory in r²SCAN+rVV10 by our DFT code, on a shifted 2×2×2 mesh, with the ions' part from the harmonic modes at Γ. One soft mode can dominate that part in a cell.", "known_error": "These weren't themselves checked against measurements. In 356 oxide cells both constants were a median 2% above those of a method in VASP, whose static constant erred by about 25% against measured oxides. That one was 1.6 to 1.8 times too high for five of nine films with much La or Zr, and only 0.4 to 0.6 of the four highest measured constants, those of Nb₂O₅, SrTa₂O₆, LaLuO₃ and a bismuth borate.", "electronic_dielectric_constant": 3.92, "static_dielectric_constant": 11.7, "mean_born_charges_e": {"Ga": 3.07, "O": -2.02, "Sn": 3.99, "W": 5.47, "Zn": 2.19}}, "run_times": ["r²SCAN+rVV10 relaxation, perturbation theory with a field and Allen–Feldman sums in our DFT code (100 atoms): 567 s on 16 vCPUs (AMD EPYC)."]}